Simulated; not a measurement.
{"formula": "Al2BiSb", "space_group": "I-42d", "property": "point defect", "of": {"defect": "O on Bi's site"}, "method": {"name": "r²SCAN+rVV10 supercell at one k-point, searched from several starting structures in PBEsol, corrected for its size, and set against HSE06's band edges", "program": "VASP 6.6.1, with our DFT code for the band edges and the permittivity, and pydefect 0.10.1 for the correction"}, "notes": ["Charges from +1 to −3 were calculated, in a supercell of 48 atoms whose images lie 11.7 Å apart. There, at one mean-value k-point, away from Γ, VASP relaxed 20 defect structures with PBEsol, and then, with r²SCAN+rVV10, the best at each charge that the defect held. A relaxation stops, often at its first step in the second functional, once it is predicted to gain under 4 meV more in the first or 8 meV in the second, and that gain is counted. One that runs out of steps may have up to 50 meV left. The size correction (after Kumagai and Oba) uses a static permittivity of 13.4.", "O₂ is taken as no richer than at 1000 K and 1 bar, and all else is at 0 K.", "The remaining notes are on the crystal's structure and ground state.", "The ground state's two gaps alone don't show whether spin–orbit coupling has inverted the bands.", "Without spin–orbit coupling, the gap in r²SCAN+rVV10 of a compound of Pb, Bi or Po can be far wider than the real one, as it is in PbTe and Bi₂Te₃.", "With spin–orbit coupling a gap in r²SCAN+rVV10 is usually too narrow, unless the bands are inverted, so it needn't be nearer the real one than the gap without."], "caution": "Some of these results are doubtful; see the notes after them.", "structure": {"cell": {"a": 6.247, "c": 12.489}, "sites": [["Al", "8d", 0.2591, 0.25, 0.125], ["Bi", "4a", 0, 0, 0], ["Sb", "4b", 0, 0, 0.5]], "relaxed_in": "r²SCAN+rVV10", "starting_structure": "a calculated one from the Alexandria database"}, "values": {"host_band_gap_eV": 1.26, "stable_charges": [1, -1], "transition_levels": [{"charges": "+1/-1", "above_valence_band_eV": 0.4, "below_conduction_band_eV": 0.86}], "formation_energy_with_fermi_level_at_valence_band_top_eV": {"+1": 3.01, "0": 3.52, "-1": 3.81, "-2": 5.13, "-3": 6.82}, "formation_energy_with_fermi_level_in_mid_gap_eV": 3.17, "growth_for_these_energies": {"favours_the_defect": "most", "chemical_potentials_from_elements_at_0_K_eV": {"O": -5.62, "Bi": 0.0}, "in_equilibrium_with": ["the phases into which the crystal would decompose, in its place", "elemental Al", "elemental Bi", "solid Al₂O₃ from the Materials Project"]}, "capture_of_a_carrier": {"charge_before": 1, "captures": "electron", "zero_phonon_line_eV": 0.75, "relaxation_energy_eV": 0.29, "mean_phonon_energy_meV": 17, "huang_rhys_factor": 17.2, "classical_barrier_to_nonradiative_capture_eV": 0.18, "emission_peak_if_radiative_eV": 0.45, "emission_width_at_300_K_eV": 0.3}}, "ground_state": {"method": "r²SCAN+rVV10", "program": "our DFT code", "energy_above_hull_meV_per_atom": 14, "magnetic_order": "none"}, "notes_on_the_results": {"notes": ["Aligned by the mean electrostatic potential, HSE06's valence-band top lies 0.19 eV below r²SCAN+rVV10's, and its conduction-band bottom 0.01 eV below r²SCAN+rVV10's, whose gap is 1.08 eV with the supercell's settings. These values leave out spin–orbit coupling, which narrows the ground state's gap by 0.39 eV. Unless it is said below, a deep level stays put while those edges move, so its depth changes by that edge's shift.", "The level (+1/−1) takes more than one electron at once (negative U), and there the charge 0 lies 0.12 eV higher.", "At a charge of +1, it has 3 Al at 1.93 Å, where Bi had 4 Al at 2.74 Å (of which 1 Al is now 4.18 Å away), and lies 0.8 Å off the site. At a charge of −1, it has 3 Al at 1.86 to 1.97 Å, where Bi had 4 Al at 2.74 Å (of which 1 Al is now 3.33 Å away), and lies 0.9 Å off the site, and one Al atom has moved 1.4 Å towards the defect's site.", "At a charge of −3 it or the atoms near it can rearrange, but the best such structure that was found misses being stable by 0.48 eV where it comes nearest: it has 3 Al at 1.79 to 1.93 Å, where Bi had 4 Al at 2.74 Å (of which 1 Al is now 3.48 Å away), and lies 1.0 Å off the site, and one Al atom has moved 1.8 Å towards the defect's site.", "These energies put the crystal 14 meV per atom above its competing phases of other formulas, which is within the functional's error, so it is taken as level with them, which narrows the chemical potentials' range or fixes them.", "At a charge of +1 the defect can capture an electron from the conduction-band bottom, which frees 0.75 eV. The atoms then move, by 4.6 amu^½ Å in mass-weighted distance, and give 0.29 eV to phonons, so the emission peaks at 0.45 eV. By the forces that set off that motion, the phonons' mean energy is 17 meV, and so the Huang–Rhys factor is 17. That makes the band 0.17 eV wide at half its height in the cold, and 0.30 eV at 300 K. The two states' parabolas cross 0.18 eV up, which is the classical barrier to capture without light. Any error in HSE06's gap passes into these energies. This capture is at the level (+1/0), 0.52 eV above the valence-band top and 0.75 eV below the conduction-band bottom. That isn't among the levels above, since the state at a charge of 0 misses being stable by 0.12 eV where it comes nearest. In that state, with one unpaired electron and 33% of the atoms' spin on one Al, it has 3 Al at 1.92 Å, where Bi had 4 Al at 2.74 Å (of which 1 Al is now 3.55 Å away), and lies 0.8 Å off the site. Stiff modes rule the phonons' mean energy, so the Huang–Rhys factor is a lower bound. In our tests in GaN, this method's emission peaks were 0.15 to 0.9 eV too low.", "The size correction reaches 1.5 eV, so the energy at a charge of −3 is less sure. Only the nearest neighbours are listed, so longer bonds may be left out."], "on_the_method": {"known_error": "Twenty donors' levels were 0.15 eV from measured ones on average, but the seven deeper than 0.1 eV were 0.4 off and the worst 1.4; formation energies were 0.5 eV off for Schottky and Frenkel pairs, nearly all in halides, and a like calculation of neutral oxygen vacancies was 0.8 eV off."}}, "run_times": {"this_property": ["Our DFT code, r²SCAN single point, 2 runs (8 atoms): 5 s (36 k-points) and 8 s (147 k-points) on 4 vCPUs (AMD EPYC).", "Our DFT code, r²SCAN single point with band energies, 2 runs (8 atoms, 36 k-points): 6 s (bands at 14 k-points) and 10 s (bands at 49 k-points) on 4 vCPUs (AMD EPYC).", "Our DFT code, HSE06 single point with band energies (8 atoms, 75 k-points, bands at 3 k-points): 60 s on 16 vCPUs (AMD EPYC).", "Our DFT code, r²SCAN single point with band energies (8 atoms, 75 k-points, bands at 4 k-points): 6 s on 4 vCPUs (AMD EPYC).", "Our DFT code, r²SCAN DFPT Γ-point phonons, permittivity and Born charges with their ground state (8 atoms, 5×5×5 k-mesh, 9×9×9 k-mesh for the density and further k-points of its own for the field's response): 75 s on 16 vCPUs (AMD EPYC).", "pydefect, finite-size charge corrections, 21 runs: 2 to 4 s each on 4 vCPUs, summing to 58 s.", "Its runs, timed or not, include those on the perfect crystal, and any on an element, but not those behind its hull of competing phases."]}}